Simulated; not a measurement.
{"formula": "NdVO4", "space_group": "I4_1/amd", "property": "relaxed structure and ground state", "method": {"name": "r²SCAN0", "program": "our DFT code", "in_general": "The crystal is relaxed with density functional theory in our DFT code, a plane-wave PAW code, using r²SCAN0, a hybrid of r²SCAN with a quarter of exact exchange, with spin. DFT starts from a learned potential's guess (PET-MAD or PET-OMat) where that lies near the starting structure, and from the starting structure too where the guess goes far. A few collinear magnetic orders are tried wherever a moment survives, and the relaxation keeps the starting symmetry unless such an order lowers it. All this is at 0 K, for perfectly ordered crystals, without zero-point energy, spin–orbit coupling, a Hubbard U or long-range dispersion forces. Here r²SCAN relaxes each crystal first and searches its magnetic orders. r²SCAN0 then relaxes it again on a coarser k-mesh, and its energy is corrected to the usual mesh by the change that r²SCAN shows between the two. In HSE06, where we tested it, that leaves an error of about 2 meV per atom in an insulator, and up to 20 in a metal. Where both functionals give a crystal no moments and a gap of over 0.15 eV, and r²SCAN shows that the coarser mesh displaces its structure, that is corrected in the same way.", "caveats": ["Holding 4f in the core can leave false steps in formation energy against La and Lu, which keep it in the valence. We haven't measured them in r²SCAN0. A frozen 4f shell overstates the lanthanides' contraction. In our r²SCAN tests against measured cells, insulators' volumes were typically 2% too large with Pr or Nd and 1 to 2% too small with Dy to Tm, against 0.5% too large with Y, La or Lu.", "Our PAW files hold the 4f electrons of Nd in the core, as those of a trivalent ion, so its 4f moments and levels are left out unless a method treats that shell by name."]}, "notes": ["Nd is calculated as trivalent, with its 4f electrons held in the core, so their moment and levels are left out. Its PAW file is pslibrary's, regenerated by Quantum ESPRESSO 7.5's atomic code with an added f projector that was set by agreement with VASP.", "Holding 4f in the core can leave false steps in formation energy against La and Lu, which keep it in the valence. We haven't measured them in r²SCAN0. A frozen 4f shell overstates the lanthanides' contraction. In our r²SCAN tests against measured cells, insulators' volumes were typically 2% too large with Pr or Nd and 1 to 2% too small with Dy to Tm, against 0.5% too large with Y, La or Lu."], "structure": {"origin_choice": 2, "cell": {"a": 7.32, "c": 6.408}, "sites": [["Nd", "4a", 0, 0.75, 0.125], ["V", "4b", 0, 0.25, 0.375], ["O", "16h", 0, 0.0716, 0.2072]], "relaxed_in": "r²SCAN0", "starting_structure": "a measured one from the Crystallography Open Database", "before_relaxation": {"space_group": "I4_1/amd", "origin_choice": 2, "cell": {"a": 7.33, "c": 6.43}, "sites": [["Nd", "4a", 0, 0.75, 0.125], ["V", "4b", 0, 0.25, 0.375], ["O", "16h", 0, 0.06, 0.225]]}}, "values": {"volume_Å3_per_atom": 14.31, "density_g_per_cm3": 5.01, "band_gap_eV": 5.71, "least_direct_gap_eV": 5.71, "magnetic_order_without_4f_moments": "none"}, "measured": ["Measured at an unlisted temperature: a = 7.330 Å and c = 6.430 Å (Milligan and Vernon, Journal of Physical Chemistry 56, 145, 1952; COD 1527827). The relaxed volume is 0.6% smaller. In the measured cell, the relaxed fractional coordinates put every atom within 0.15 Å of its measured place."], "notes_on_the_results": {"notes": ["Relaxed NdVO₄: space group I4_1/amd, 12 atoms in the primitive cell, 14.31 Å³ per atom, 5.01 g/cm³", "Neighbours: Nd has 8 O (4 at 2.41 and 4 at 2.50 Å) [distorted NdO₈ triangular dodecahedron]. V has 4 O at 1.69 Å [VO₄ tetrahedron, angles 101 to 114°]. O has 1 V at 1.69 Å and 2 Nd at 2.41 and 2.50 Å. The shortest Nd–V distance is 3.20 Å, Nd–Nd 4.00 Å and V–V 4.00 Å.", "DFT ends in this structure both from the starting structure and from a learned potential's guess.", "Formation energy: −3.315 eV per atom, from double hcp Nd (space group P6_3/mmc), bcc V (space group Im-3m) and O₂ molecules.", "Magnetism: no moments. Nd's 4f moment is left out, since its 4f electrons are held in the core.", "r²SCAN had relaxed the crystal to 14.54 Å³ per atom.", "Band gap (r²SCAN0): 5.71 eV, direct, at Γ. On this structure r²SCAN's gap is 3.50 eV, and direct."]}, "run_times": {"this_calculation": ["The learned potential PET-OMat, first guess at the structure, which DFT may not use (12 atoms): 9 s on 4 vCPUs (AMD EPYC).", "Our DFT code, r²SCAN single point, 5 runs (12 atoms): from 4 s (3×3×3 k-mesh) to 8 s (6×6×6 k-mesh) on 4 vCPUs (AMD EPYC), summing to 34 s.", "Our DFT code, r²SCAN relaxation, 2 runs (12 atoms, 6 steps): 8 s (45 k-points) and 8 s (32 k-points) on 4 vCPUs (AMD EPYC).", "Our DFT code, r²SCAN0 relaxation (12 atoms, 3×3×3 k-mesh, 5 steps): 43 s on 16 vCPUs (AMD EPYC).", "Our DFT code, r²SCAN single point with band energies, 3 runs (12 atoms, 4×4×4 k-mesh): from 5 s (bands at 15 k-points) to 10 s (bands at 60 k-points) on 4 vCPUs (AMD EPYC), summing to 20 s.", "Our DFT code, r²SCAN0 single point with band energies (12 atoms, 3×3×3 k-mesh, bands at 2 k-points): 35 s on 16 vCPUs (AMD EPYC).", "Together these used 26 vCPU-minutes."]}}